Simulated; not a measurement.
{"formula": "BaZn2GaGe", "space_group": "I4mm", "property": "Bader charges", "method": {"name": "r²SCAN, with Bader's analysis of the density", "program": "our DFT code", "known_error": "In our tests on over 100 crystals, our DFT code's and VASP's mean charges of an element differed by 0.01 e in the median, and by about 0.3 e at most, in perchlorates, where our DFT code's match a calculation with all the electrons."}, "notes": ["A Bader charge is not an oxidation state: in a salt it's usually smaller, and in an alloy it also counts how the atoms share the space.", "Our own script averages the atoms' charges, and gives any maximum of the density on a bond between two like atoms of a non-metal or metalloid to those atoms.", "Electrons between the atoms, as in an electride, count as an atom's unless the density has a maximum there."], "values": {"mean_charges_e": {"Ba": 1.22, "Zn": -0.01, "Ga": -0.37, "Ge": -0.83}, "mean_basin_volumes_Å3": {"Ba": 25.7, "Zn": 18.0, "Ga": 21.5, "Ge": 25.3}}, "structure": {"cell": {"a": 4.475, "c": 10.829}, "sites": [["Ba", "2a", 0, 0, 0], ["Zn", "4b", 0, 0.5, 0.2483], ["Ga", "2a", 0, 0, 0.6233], ["Ge", "2a", 0, 0, 0.3794]], "relaxed_in": "r²SCAN", "starting_structure": "a calculated one from the Open Quantum Materials Database"}, "ground_state": {"method": "r²SCAN", "program": "our DFT code", "energy_above_hull_meV_per_atom": 11, "magnetic_order": "none"}, "run_times": {"this_property": ["Our DFT code, r²SCAN single point with Bader charges (5 atoms, 864 k-points): 20 s on 4 vCPUs (AMD EPYC)."]}}